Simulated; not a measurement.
{"formula": "C13H14N4OS", "space_group": "P2_1", "property": "band gap", "method": {"name": "HSE06, without phonons or spin–orbit coupling, but for the values that name the coupling", "program": "dft", "known_error": ""}, "notes": ["Coordinates of k are in the reciprocal axes of the conventional cell."], "structure": {"cell": {"a": 6.167, "b": 7.481, "c": 13.573, "beta": 101.7}, "sites": [["C", "2a", 0.012, 0, 0.4617], ["C", "2a", 0.0272, 0.9799, 0.2158], ["C", "2a", 0.0351, 0.8615, 0.3821], ["C", "2a", 0.1417, 0.0342, 0.1358], ["C", "2a", 0.2189, 0.1658, 0.9796], ["C", "2a", 0.3278, 0.892, 0.7523], ["C", "2a", 0.3378, 0.0207, 0.6014], ["C", "2a", 0.3444, 0.9842, 0.1175], ["C", "2a", 0.3447, 0.1463, 0.4339], ["C", "2a", 0.3477, 0.5287, 0.2771], ["C", "2a", 0.3676, 0.0111, 0.352], ["C", "2a", 0.3887, 0.06, 0.0285], ["C", "2a", 0.4526, 0.4387, 0.2106], ["H", "2a", 0.0648, 0.4429, 0.4801], ["H", "2a", 0.0887, 0.6119, 0.5744], ["H", "2a", 0.1265, 0.3153, 0.6572], ["H", "2a", 0.1336, 0.7479, 0.4169], ["H", "2a", 0.1743, 0.5674, 0.2556], ["H", "2a", 0.2119, 0.2447, 0.9121], ["H", "2a", 0.2346, 0.8184, 0.7989], ["H", "2a", 0.2469, 0.26, 0.3987], ["H", "2a", 0.3677, 0.4032, 0.1355], ["H", "2a", 0.4387, 0.0767, 0.2946], ["H", "2a", 0.4581, 0.8966, 0.1659], ["H", "2a", 0.4759, 0.9009, 0.3843], ["H", "2a", 0.4589, 0.5387, 0.9974], ["H", "2a", 0.5071, 0.193, 0.472], ["O", "2a", 0.1773, 0.4651, 0.803], ["N", "2a", 0.1499, 0.9381, 0.308], ["N", "2a", 0.2209, 0.9304, 0.6594], ["N", "2a", 0.2302, 0.0687, 0.5072], ["N", "2a", 0.4485, 0.5705, 0.3704], ["S", "2a", 0.0033, 0.1712, 0.0411]], "relaxed_in": "r²SCAN+rVV10", "starting_structure": "a measured one from the Crystallography Open Database"}, "values": {"band_gap_eV": 3.81, "gap_type": "indirect", "valence_top_at": "zone-boundary point k = (0.5, 0, −0.5)", "conduction_bottom_at": "Γ", "least_direct_gap_eV": 3.85, "least_direct_gap_at": "zone-boundary point k = (0, 0, 0.5)", "band_gap_with_spin_orbit_eV": 3.81}, "ground_state": {"method": "r²SCAN+rVV10", "program": "dft", "energy_above_hull_meV_per_atom": 216, "band_gap_eV": 2.99, "magnetic_order": "none"}, "notes_on_the_results": {"notes": ["Spin–orbit coupling doesn't change the gap in r²SCAN on this structure, and so is taken not to change HSE06's."]}, "run_times": {"this_property": ["HSE06 single point with band energies (66 atoms, 16 k-points, bands at 6 k-points): 66 s on 32 vCPUs (Intel Xeon).", "r²SCAN single point, 2 runs (66 atoms): 13 s (16 k-points) and 34 s (75 k-points) on 16 vCPUs (Intel Xeon).", "r²SCAN single point with band energies, 2 runs (66 atoms, 16 k-points): 34 s (bands at 34 k-points) and 56 s (bands at 56 k-points) on 16 vCPUs (Intel Xeon).", "r²SCAN+SOC single point with band energies (66 atoms, 16 k-points, with a search for the band edges over many further k-points): 3.4 min on 16 vCPUs (Intel Xeon).", "Together these used 2.1 vCPU-hours.", "Of these, the runs added for a study of the band edges with spin–orbit coupling (methods run: r²SCAN, r²SCAN+SOC) used 91 vCPU-minutes.", "A calculation may also rest on runs that weren't added for it."]}}